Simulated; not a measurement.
{"formula": "AgPaSe3", "space_group": "C2/m", "property": "relaxed structure and formation energy", "method": {"name": "r²SCAN+rVV10", "program": "dft", "known_error": "On compounds of Pa to Cm in our tests, with or without rVV10, it missed over 50 measured formation enthalpies by 0.07 to 0.08 eV per atom and 147 volumes by 2.2% on average. Its competing phases and elements may have used any of our builds. Put on one zero, their energies agreed within 0.13 meV per atom in nine of ten, but about one magnetic run in fifty ended in another state."}, "notes": ["A learned potential took the relaxation's first steps, and DFT finished it. No distortion of lower symmetry was looked for, except any that an order of spins or orbitals brings, so the crystal may be unstable against one.", "The values with spin–orbit coupling rest on a further run, with no atom moved. All the others leave it out. With Pa to Cm we haven't tested the coupling's effect on the formation energy against measurement, and it can differ much between functionals and between programs.", "The hull is built from a list of measured and predicted phases of these elements, in the same method. Most of those were relaxed by a learned potential and then loosely by DFT, which in a few left the potential's cell as it was.", "In our tests the cohesive energies of 22 transition metals missed by 0.4 eV per atom on average, and a compound carries its elements' errors in proportion.", "In our tests the cohesive energies of Th to Cm missed by up to 1 eV per atom.", "A label such as Se1 counts that element's sites, in the structure's order.", "The formation energy is relative to fcc Ag, tetragonal Pa and trigonal Se.", "Few compounds of Pa have been made, so a missing competing phase is likelier than usual.", "Protactinium has no stable isotope, so this crystal is radioactive.", "r²SCAN+rVV10 puts Cu's and Ag's filled d levels too high, so such a compound's gap is typically 0.6 to 1.1 eV too narrow, and can close.", "With spin–orbit coupling a gap in r²SCAN+rVV10 is usually too narrow, so it needn't be nearer the real one than the gap without."], "structure": {"cell": {"a": 7.198, "b": 12.333, "c": 6.592, "beta": 113.81}, "sites": [["Ag", "4g", 0, 0.1747, 0], ["Pa", "4h", 0, 0.3335, 0.5], ["Se", "4i", 0.2673, 0, 0.2381], ["Se", "8j", 0.2452, 0.3322, 0.2643]], "relaxed_in": "r²SCAN+rVV10", "before_relaxation": {"source": "a calculated one from the Alexandria database", "space_group": "C2/m", "cell": {"a": 7.291, "b": 12.541, "c": 6.767, "beta": 115.08}, "sites": [["Ag", "4g", 0, 0.1727, 0], ["Pa", "4h", 0, 0.3335, 0.5], ["Se", "4i", 0.2692, 0, 0.2398], ["Se", "8j", 0.2398, 0.3291, 0.2675]]}}, "values": {"formation_energy_eV_per_atom": -1.064, "energy_above_hull_meV_per_atom": 36, "cohesive_energy_eV_per_atom": 4.69, "band_gap_eV": 1.1, "gap_is_direct": false, "least_direct_gap_eV": 1.13, "density_g_per_cm3": 7.14, "volume_Å3_per_atom": 26.77, "magnetic_order": "none", "formation_energy_with_spin_orbit_eV_per_atom": -1.076, "band_gap_with_spin_orbit_eV": 0.96, "least_direct_gap_with_spin_orbit_eV": 0.99, "dimensions_of_bonding": 3, "is_polar": false, "nearest_neighbours_Å": {"Ag–Se": 2.73, "Pa–Se": 2.77}, "neighbours": {"Ag": "6 Se (2 at 2.73, 2 at 2.89 and 2 at 3.00 Å) [AgSe₆ octahedron, angles 82 to 95°]", "Pa": "6 Se (4 at 2.77 and 2 at 2.78 Å) [PaSe₆ octahedron, angles 83 to 96°]", "Se1": "2 Pa at 2.77 Å and 2 Ag at 2.89 Å", "Se2": "2 Ag at 2.73 and 3.00 Å and 2 Pa at 2.77 and 2.78 Å"}, "shortest_distances_of_other_pairs_Å": {"Ag–Pa": 3.77}, "lowest_mixture_of_other_formulas": [{"formula": "PaSe3", "space_group": "P2_1/m", "share_of_atoms": 0.8, "formation_energy_eV_per_atom": -1.356, "structure_is_by_analogy": true}, {"formula": "Ag", "share_of_atoms": 0.2}], "energy_above_that_mixture_meV_per_atom": 21}, "notes_on_the_results": {"notes": ["Through its 6 Se, Ag shares edges with 3 Ag and 4 Pa, and corners with 4 Pa. Through its 6 Se, Pa shares edges with 4 Ag and 3 Pa, and corners with 4 Ag.", "The crystal lies 36 meV per atom above another structure of this formula, one from our own calculations in space group Cmcm. That structure has a formation energy of −1.100 eV per atom and 24.0 Å³ per atom, and is listed with 10 atoms in its primitive cell. On its own mesh of k-points, that structure's gap is 0.1 eV in r²SCAN+rVV10 (a full calculation, which looks between those k-points, may find it up to 1 eV narrower, or closed).", "No moments survive from a start with parallel spins.", "The band gap is indirect, from Γ to a point near k = (0.23, 0.03, −0.37). The least direct gap lies at Γ. Here k is in the reciprocal axes of the conventional cell."]}, "run_times": {"relaxation_and_ground_state": ["The learned potential PET-MAD, first guess at the structure, which DFT may not use (10 atoms): 10 s on 4 vCPUs (Intel Xeon).", "r²SCAN+rVV10 single point, 3 runs (10 atoms): from 8 s (3×3×3 k-mesh) to 21 s (36 k-points, spin-polarised) on 4 vCPUs, summing to 42 s.", "r²SCAN+rVV10 relaxation (10 atoms, 36 k-points, 6 steps): 13 s on 16 vCPUs (AMD EPYC).", "r²SCAN+rVV10 single point with band energies (10 atoms, 36 k-points, bands at 98 k-points): 6 s on 16 vCPUs (AMD EPYC).", "r²SCAN+rVV10 single point with band energies, 2 runs (10 atoms, 36 k-points): 9 s (bands at 22 k-points) and 11 s (bands at 17 k-points) on 4 vCPUs (AMD EPYC).", "r²SCAN+rVV10+SOC single point with band energies, 2 runs (10 atoms, 3×3×3 k-mesh): 6 s (bands at 12 k-points) and 12 s (with a search for the band edges over many further k-points) on 16 vCPUs.", "Together these used 15 vCPU-minutes."]}}